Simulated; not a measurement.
{"formula": "KHoW2O8", "space_group": "C2/c", "property": "large polarons", "method": {"name": "r²SCAN, by Fröhlich's model and Feynman's solution of it, from the band masses, the Born charges and the vibrations at Γ", "program": "our DFT code", "known_error": "In our tests on six simple semiconductors and halides, the electrons' coupling lay within 20% of the value that follows from measurements in five (listed by Devreese, arXiv:cond-mat/0004497) and was half of it in CuCl (whose measured phonon we took from memory), and holes, edges of d or f bands and compounds of Pb, Bi or Po weren't tested; none of those tests used our PAW files with 4f in the core."}, "notes": ["Spin–orbit coupling is left out. Where an edge is made of the levels of W, other than s levels, it can change that carrier's mass severalfold, and the other values change with the mass.", "With 4f held in the core, the band edges are those of the other electrons, and the real crystal may have a 4f level between them.", "Masses are in electron masses, at the polar phonons' energy from each band edge, and α is the Fröhlich coupling. The model leaves out short-range forces, which can trap a carrier whatever its α.", "Here k is in the reciprocal vectors of the cell that is given.", "The remaining notes are on the crystal's structure and ground state.", "Ho is calculated as trivalent, with its 4f electrons held in the core, so their moment and levels are left out. Its PAW file is pslibrary's, regenerated with an added f projector that was set by agreement with VASP.", "The gap in r²SCAN is usually too narrow, but the 4f levels that are left out, above all Pr's and Tb's, can really lie inside a wide gap, and make the real one narrower still.", "The ground state's values with spin–orbit coupling are our DFT code's without it, plus the changes that VASP finds in r²SCAN, since our DFT code can't add it with our PAW files that hold 4f electrons in the core."], "structure": {"cell": {"a": 10.626, "b": 10.318, "c": 7.532, "beta": 130.8}, "sites": [["K", "4e", 0, 0.2006, 0.25], ["Ho", "4e", 0, 0.7721, 0.25], ["W", "8f", 0.1971, 0.5005, 0.7362], ["O", "8f", 0.0235, 0.3914, 0.9701], ["O", "8f", 0.1252, 0.0816, 0.6883], ["O", "8f", 0.1916, 0.4238, 0.444], ["O", "8f", 0.2248, 0.1579, 0.1243]], "relaxed_in": "r²SCAN", "starting_structure": "a calculated one from the Materials Project"}, "values": {"electron_frohlich_coupling": 5.36, "electron_polaron_binding_meV": 361, "electron_polaron_mass_m_e": null, "hole_frohlich_coupling": 7.27, "hole_polaron_binding_meV": null, "hole_polaron_mass_m_e": null, "mean_longitudinal_polar_phonon_meV": 62}, "ground_state": {"method": "r²SCAN", "program": "our DFT code", "energy_above_hull_meV_per_atom": 0, "magnetic_order_without_4f_moments": "none"}, "notes_on_the_results": {"notes": ["ε∞ is 4.05 and ε₀ is 12.6, and 1/ε∞ − 1/ε₀, as a mean over directions, is 0.167. The longitudinal polar modes that screen most lie between 23 and 116 meV. One mean stands for them only roughly.", "Electrons, at a point near k = (0, 0.55, 0): the conductivity mass is 4.0, and α uses ⟨√m⟩² = 4.3. Summed over the polar modes, α is 5.36, and with a mean phonon of 62 meV the length √(ħ/2mω) is 3.8 Å. The polaron is bound by 361 meV, and its mass is 27. With the band's anisotropy, the coupling adds to the polaron's mass, to first order, as α = 6.59 would in a round band. By direction and band, the masses run from about 2.4 to 17 or more, so one mass stands for them only roughly. The polaron's mass counts as no value, since at so strong a coupling it rises steeply with any error in α, and the carrier may trap itself.", "Holes, at the zone-boundary point k = (0, 1, 0): the conductivity mass is 6.3, and α uses ⟨√m⟩² = 7.8. Summed over the polar modes, α is 7.27, and with a mean phonon of 62 meV the length √(ħ/2mω) is 2.8 Å. The polaron is bound by 529 meV, and its mass is 180. With the band's anisotropy, the coupling adds to the polaron's mass, to first order, as α = 9.03 would in a round band. By direction and band, the masses run from about 3.1 to 38 or more, so one mass stands for them only roughly. The polaron's binding and mass count as no value, since so strongly coupled a carrier may well trap itself and hop, which a large polaron's model doesn't describe. Many carriers would lie further from the edge than the band was followed, so the conductivity mass and the polaron's mass are rough. At a point near k = (0, 0.55, 0) the valence bands are within 0.03 eV of this edge, which a parabola with that conductivity mass wouldn't be, so the holes' values are rough.", "Each band within 0.12 eV of an edge is calculated out to 0.4 Å⁻¹ from it, and interpolated smoothly between the calculated directions. The conductivity mass is from the carriers' mean squared speed in those bands, by Boltzmann's weights. Their kT is set to two fifths of the phonons' energy, so that a parabolic band's current would be carried at that energy.", "For the coupling and the range of masses, a band is taken as a parabola in each direction, which understates α and the polaron's mass where it flattens further out. Where it doesn't reach the phonons' energy, the parabola is fitted where it comes nearest to that, and is rough. In the coupling, a split-off band counts by its Boltzmann factor at 300 K, or is left out if it's over 0.04 eV away and flat in some direction. A polaron's mass is the conductivity mass times the factor that Feynman's whole solution gives for the ellipsoid that best fits its band."]}, "run_times": {"this_property": ["Our DFT code, r²SCAN DFPT Γ-point phonons, permittivity and Born charges with their ground state (24 atoms, 3×3×3 k-mesh, 4×4×4 k-mesh for the field's response in a reduced basis): 12 min on 16 vCPUs (AMD EPYC).", "Our DFT code, r²SCAN single point with band energies, 2 runs (24 atoms, 3×3×3 k-mesh): 16 s (bands at 105 k-points) and 19 s (bands at 197 k-points) on 16 vCPUs (AMD EPYC).", "Our DFT code, r²SCAN single point with band energies (24 atoms, 3×3×3 k-mesh, bands at 1 k-point): 11 s on 4 vCPUs (AMD EPYC).", "Together these used 3.4 vCPU-hours."]}}